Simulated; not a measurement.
{"formula": "CaCm2S4", "space_group": "I-42d", "property": "refractive index and optical absorption", "method": {"name": "r²SCAN by independent particles, moved to HSE06's gap, without excitons, local fields, phonons or spin–orbit coupling", "program": "dft", "known_error": "We have no test on magnets, and in our tests on 54 other crystals with direct gaps over 1.2 eV, it missed the refractive index measured below the gap by 3% on average."}, "notes": ["In a magnet one shift for all transitions is crude, and those within an ion's own shell, which colour many such crystals, are missing. If p, d or f levels of Cm form a band edge, spin–orbit coupling mixes them, which can brighten a weak or forbidden transition, though not one that parity forbids. r²SCAN misplaces the f levels of Cm, so the transitions from or to them are unreliable.", "Spin–orbit coupling, which is left out, narrows the band gap by an estimated 0.08 eV, and may move the onsets by as much.", "The onsets share the error of HSE06's gap. We have no test on such magnets, and in our tests on four magnetic dioxides of actinides HSE06 missed the measured gap by 0.3 eV on average.", "The remaining notes are on the crystal's structure and ground state.", "Nearly all the compounds of Cm from which the hull is built are copies of like elements' compounds, so a missing competing phase is likelier than usual.", "The gap in r²SCAN is typically 20 to 30% too narrow, by our tests.", "r²SCAN can choose the wrong magnetic order, or give one to a crystal that really has none."], "values": {"refractive_index_at_long_wavelengths": 2.63, "electronic_permittivity": 6.9, "refractive_index_at_589_nm": 2.79, "refractive_index_at_589_nm_by_polarisation": {"across c": 2.79, "along c": 2.81}, "birefringence_at_long_wavelengths": 0.019, "birefringence_at_589_nm": 0.021, "abbe_number": 12, "onset_of_direct_absorption_at_1_per_μm_eV": 3.11, "onset_above_band_gap_eV": 0.22, "onset_of_direct_absorption_at_10_per_μm_eV": 3.46, "direct_absorption_at_589_nm_per_μm": 0, "efficiency_of_an_ideal_solar_cell_0.5_μm_thick_by_direct_absorption_percent": 3.8}, "structure": {"cell": {"a": 8.488, "c": 8.522}, "sites": [["Ca", "4a", 0, 0, 0], ["Cm", "8d", 0.3706, 0.25, 0.125], ["S", "16e", 0.0718, 0.1798, 0.3078]], "relaxed_in": "r²SCAN", "starting_structure": "a guess, made by putting other elements into another crystal's structure, with its cell estimated from like compounds, by learned potentials and a fit to DFT's volumes"}, "ground_state": {"method": "r²SCAN", "program": "dft", "energy_above_hull_meV_per_atom": 18, "magnetic_order": "antiferromagnetic"}, "notes_on_the_results": {"notes": ["Every transition is moved up by 0.68 eV, which makes the least direct gap 2.89 eV, as in HSE06. That is also its band gap.", "The transition across r²SCAN's least direct gap, at Γ, is weak: its Kane energy 2|p|²/m is 0.26 eV, as a mean over polarisations (0.40 across c and 0.00 along c). The first transition at that point whose mean Kane energy is 1 eV or more lies 1.09 eV higher.", "The polarisations' onsets lie close together: their spread, from where one reaches 1 per μm to where all do, is 0.03 eV.", "Up to 10 eV, the mean ε₂, smoothed by 0.1 eV, has peaks of 9.2 at 4.9 eV and 10 at 6.4 eV.", "Sunlight (AM1.5G) offers 2.5 mA/cm² above the band gap of 2.89 eV, of which a film 500 nm thick on a mirror, with no reflection at its front, absorbs 1.6. With only the radiative loss of a perfect absorber with that gap, a film's efficiency would be 3.8%."]}, "run_times": {"this_property": ["HSE06 single point with band energies (14 atoms, 3×3×3 k-mesh, bands at 4 k-points, spin-polarised): 2.7 min on 16 vCPUs (AMD EPYC).", "r²SCAN single point with independent-particle optics, 2 runs (14 atoms, 5×5×5 k-mesh, spin-polarised): 32 s (1 k-point for the optics, 82 empty bands) and 7.4 min (116 empty bands, k·p interpolation between the k-points) on 16 vCPUs (AMD EPYC).", "Together these used 2.8 vCPU-hours."]}}